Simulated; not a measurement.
{"formula": "SiSF2", "space_group": "Pnna", "property": "large polarons", "method": {"name": "r²SCAN+rVV10, by Fröhlich's model and Feynman's solution of it, from the band masses, the Born charges and the vibrations at Γ, with the response to a field in r²SCAN", "program": "dft", "known_error": "In our tests on six simple semiconductors and halides, the electrons' coupling lay within 20% of the value that follows from measurements in five (listed by Devreese, arXiv:cond-mat/0004497) and was half of it in CuCl (whose measured phonon we took from memory), and holes, edges of d or f bands and compounds of Pb, Bi or Po weren't tested."}, "notes": ["Masses are in electron masses, at the polar phonons' energy from each band edge, and α is the Fröhlich coupling. The model leaves out short-range forces, which can trap a carrier whatever its α.", "The remaining notes are on the crystal's structure and ground state.", "The gap of a halide in r²SCAN+rVV10 is typically 25 to 35% too narrow, by our tests."], "caution": "Some of these results are doubtful; see the notes after them.", "values": {"electron_frohlich_coupling": null, "electron_polaron_binding_meV": null, "electron_polaron_mass_m_e": null, "hole_frohlich_coupling": null, "hole_polaron_binding_meV": null, "hole_polaron_mass_m_e": null, "mean_longitudinal_polar_phonon_meV": null}, "structure": {"cell": {"a": 5.576, "b": 4.637, "c": 11.342}, "sites": [["Si", "4c", 0.25, 0, 0.151], ["S", "4d", 0.0044, 0.25, 0.25], ["F", "8e", 0.0916, 0.7005, 0.4297]], "relaxed_in": "r²SCAN+rVV10", "starting_structure": "a calculated one from the Alexandria database"}, "ground_state": {"method": "r²SCAN+rVV10", "program": "dft", "energy_above_hull_meV_per_atom": 44, "magnetic_order": "none"}, "notes_on_the_results": {"notes": ["A vibration at Γ is too near zero to tell whether the crystal would distort. It lies at 26i cm⁻¹, and its kinetic energy is 65% F, 23% S and 12% Si.", "ε∞ is 2.54. What follows is for the undistorted crystal, and leaves out any vibration that stays imaginary with the long wave's own field. By the others, 1/ε∞ − 1/ε₀, as a mean over directions, is 0.121. The longitudinal polar modes that screen most lie between 37 and 118 meV. One mean stands for them only roughly. Of all this, only ε∞ counts as a value.", "Electrons, at Γ: the conductivity mass is 1.7, and α uses ⟨√m⟩² = 2.5, over 2 bands. Summed over the polar modes, α is 2.95, and with a mean phonon of 61 meV the length √(ħ/2mω) is 5.0 Å. The polaron is bound by 189 meV, and its mass is 4.8. With the band's anisotropy, the coupling is taken to add to the polaron's mass as α = 4.23 would in a round band. The bands' mixing, which is left out, would make the polaron heavier. By direction and band, the masses run from about 1.1 to 120 or more, so one mass stands for them only roughly. So heavy a carrier, with so short a length, may really be a small polaron, which this model doesn't describe. None of these numbers for the electrons counts as a value, since the crystal may distort.", "Holes, at Γ: the conductivity mass is 1.8, and α uses ⟨√m⟩² = 2.2. Summed over the polar modes, α is 2.77, and with a mean phonon of 61 meV the length √(ħ/2mω) is 5.3 Å. The polaron is bound by 176 meV, and its mass is 3.6. With the band's anisotropy, the coupling is taken to add to the polaron's mass as α = 3.25 would in a round band. By direction and band, the masses run from about 1.1 to 10 or more, so one mass stands for them only roughly. So heavy a carrier, with so short a length, may really be a small polaron, which this model doesn't describe. None of these numbers for the holes counts as a value, since the crystal may distort."]}, "run_times": {"this_property": ["r²SCAN+rVV10 finite-difference Γ-point phonons with their ground state (16 atoms, 40 k-points): 58 s on 16 vCPUs (Intel Xeon).", "r²SCAN DFPT permittivity and Born charges with their ground state (16 atoms, 40 k-points, further k-points of its own for the field's response): 13 s on 16 vCPUs (AMD EPYC).", "r²SCAN+rVV10 single point with band energies (16 atoms, 40 k-points, bands at 56 k-points): 9 s on 16 vCPUs (Intel Xeon).", "Together these used 21 vCPU-minutes."]}}